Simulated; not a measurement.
{"formula": "NbWMo3", "space_group": "C2/m", "property": "orbital make-up of the electronic states", "method": {"name": "r²SCAN, with Löwdin's projections of the states", "program": "our DFT code", "known_error": "In our tests on 61 crystals, our DFT code and VASP agreed within 0.05 eV on a centre and 1 point on a share nine times in ten, but another choice of orbitals often changes a share by 10 to 60% of itself, and typically moves a centre by 0.1 eV, or by 0.3 for an early metal's d and 0.7 for a metal's p."}, "notes": ["Our DFT code projects the states on free atoms' orbitals, made orthogonal by Löwdin's method, and our own script averages over energy, so counts and shares are approximate.", "A shell's centre is the mean energy of the middle 80% of its filled states, over all its element's atoms, and its marks are the means around their 10% and 90% points. Its count includes its share of the bonds, so a formally empty shell has one too.", "Energies are from the Fermi level, and states are counted down to −17 eV. A shell may have gaps between its marks, so its centre is a mean and needn't be a level. Weight in a distant band can pull a mark far out, and the centre too.", "Densities of states are of both spins, and are converged to about 5%, except beside narrow peaks and in dips. Those at the Fermi level are averaged over about 0.1 eV, so beside a steep edge they take in its tail.", "The rest of the states lies in shells that aren't named, such as most elements' outer s, or in no orbital, as between the atoms. Most metals' empty p shells aren't projected on, so their neighbours' counts and shares take in part of that weight.", "These states are calculated without spin–orbit coupling, which would split W 5d."], "values": {"filled_shells": {"Nb 4d": {"electrons_per_atom": 4.2, "centre_eV": -2.39, "lower_mark_eV": -4.3, "upper_mark_eV": -0.8}, "W 5d": {"electrons_per_atom": 4.8, "centre_eV": -2.79, "lower_mark_eV": -4.6, "upper_mark_eV": -1.0}, "Mo 4d": {"electrons_per_atom": 5.2, "centre_eV": -2.72, "lower_mark_eV": -4.6, "upper_mark_eV": -1.0}}, "states_at_the_fermi_level_per_eV_per_atom": 0.47, "mean_states_per_eV_per_atom_in_ranges_from_the_fermi_level": {"−1.5 to 0 eV": 0.85, "−0.3 to 0 eV": 0.44, "0 to 0.3 eV": 0.47, "0 to 1.5 eV": 0.73}, "shares_at_the_fermi_level_percent": {"Mo 4d": 53, "Nb 4d": 16, "W 5d": 14, "the rest": 17}, "states_at_the_fermi_level_per_eV_per_atom_of_its_element": {"Nb 4d": 0.37, "W 5d": 0.32, "Mo 4d": 0.42}}, "structure": {"cell": {"a": 16.221, "b": 3.179, "c": 6.364, "beta": 101.03}, "sites": [["Nb", "4i", 0.1983, 0, 0.3466], ["W", "4i", 0.4016, 0, 0.955], ["Mo", "4i", 0.0008, 0, 0.7498], ["Mo", "4i", 0.1992, 0, 0.8513], ["Mo", "4i", 0.4013, 0, 0.449]], "relaxed_in": "r²SCAN", "starting_structure": "a calculated one from the Alexandria database"}, "ground_state": {"method": "r²SCAN", "program": "our DFT code", "energy_above_hull_meV_per_atom": 35, "magnetic_order": "none"}, "notes_on_the_results": {"notes": ["Within 1.5 eV of the Fermi level the density of states, per eV and atom and averaged over about 0.1 eV, is highest (1.67) at the lower end of that range. Within 1.5 eV of the Fermi level it is lowest (0.43) at −0.15 eV."]}, "run_times": {"this_property": ["Our DFT code, r²SCAN single point with density of states (10 atoms, 726 k-points, 4,851-point k-mesh for the density of states): 96 s on 16 vCPUs (AMD EPYC)."]}}